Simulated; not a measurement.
{"formula": "LaMgPtZn2", "space_group": "Imm2", "property": "electric field gradients and quadrupole couplings", "method": {"name": "r²SCAN", "program": "dft", "known_error": "These runs use's own PAW data, which differ from the ground state's."}, "notes": ["The gradients are for atoms at rest. Vzz is the tensor's principal value of largest size. A coupling is the size of eQVzz/h, for the isotope's tabulated quadrupole moment Q (Stone, IAEA, INDC(NDS)-0833, 2021). A site's number counts its element's sites in the structure's order.", "Spin–orbit coupling is left out, which can move the gradients at and beside Pt. In our tests it moved some heavy elements' by next to nothing, and Bi's in Bi₂Se₃ by over half.", "We haven't compared a gradient at Pt with measurement, so the known error doesn't cover it."], "caution": "Some of these results are doubtful; see the notes after them.", "structure": {"cell": {"a": 4.05, "b": 4.139, "c": 12.227}, "sites": [["La", "2a", 0, 0, 0], ["Mg", "2b", 0, 0.5, 0.2389], ["Pt", "2a", 0, 0, 0.5942], ["Zn", "2a", 0, 0, 0.382], ["Zn", "2b", 0, 0.5, 0.7409]], "relaxed_in": "r²SCAN", "starting_structure": "a calculated one from the Alexandria database"}, "values": {"sites": {"La": {"Vzz_1e21_V_per_m2": 8.55, "asymmetry": 0.33, "isotope": "139La", "quadrupole_coupling_size_MHz": 42.6, "highest_NQR_line_MHz": 9.02}, "Mg": {"Vzz_1e21_V_per_m2": -0.88, "asymmetry": 0.88, "isotope": "25Mg", "quadrupole_coupling_size_MHz": 4.22, "highest_NQR_line_MHz": 1.14}, "Pt": {"Vzz_1e21_V_per_m2": -27.0, "asymmetry": 0.51, "Vzz_axis": "along c (towards a neighbouring Zn)"}, "Zn1": {"Vzz_1e21_V_per_m2": -4.87, "asymmetry": 0.09, "isotope": "67Zn", "quadrupole_coupling_size_MHz": 14.4, "highest_NQR_line_MHz": 4.3}, "Zn2": {"Vzz_1e21_V_per_m2": -2.99, "asymmetry": 0.63, "isotope": "67Zn", "quadrupole_coupling_size_MHz": 8.81, "highest_NQR_line_MHz": 2.48}}}, "ground_state": {"method": "r²SCAN", "program": "dft", "energy_above_hull_meV_per_atom": 43, "magnetic_order": "none"}, "notes_on_the_results": {"notes": ["By Löwdin's projections in the DFT code, Pt's d orbitals hold 9.23 electrons, and dxy + dx²−y² − (dxz + dyz)/2 − dz² is −0.03, with z along the axis of Vzz. These counts move charge from anions to cations, so they compare only between sites with like neighbours, and to about 0.03 electron. A positive imbalance makes Vzz more positive, but uneven p orbitals, which aren't counted, often outweigh it.", "The gradient at Pt is what is left of large parts that cancel.", "At La, Mg, Zn1 and Zn2, a coarser mesh of k-points may change the gradient by up to a quarter, or by 0.04 × 10²¹ V/m² where it is small.", "Where the asymmetry is near 1, Vzz's sign and axis say little."]}, "run_times": {"this_property": ["r²SCAN single point with electric field gradients (5 atoms, 3,840 k-points): 40 s on 4 vCPUs (Intel Xeon).", "r²SCAN single point with electric field gradients on a coarser k-mesh as a check (5 atoms, 1,920 k-points): 73 s on 4 vCPUs (Intel Xeon).", "r²SCAN single point (5 atoms, 864 k-points): 32 s on 4 vCPUs (AMD EPYC).", "Together these used 9.7 vCPU-minutes."]}}